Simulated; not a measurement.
{"subject": "Diffusion of H along the Σ7 (321)[-111] symmetric tilt boundary of Al (fcc)", "series": ["Solutes and the host's own atoms diffusing along the Σ7 (321)[-111] symmetric tilt boundary of Al (fcc), in which the moving element changes", "Diffusion of H along grain boundaries of Al (fcc), in which the boundary changes", "Diffusion of H along the Σ7 (321)[-111] symmetric tilt boundary of metals, in which the host changes"], "method": "Plane-wave PAW r²SCAN, at a cutoff of 510 eV, with no spin–orbit coupling, zero-point energy, tunnelling or entropy. The periodic cell has 208 sites and one defect, 10.2 Å from its images. Its size is fixed, as are the atoms at its second boundary, 14.3 Å away. The perfect crystal's cell has 108 sites, and meshes that are about as dense. A learned potential proposed the defect's forms and the hops between them, some of several atoms at once, within about 4.5 Å of the boundary. An optimiser of ours then relaxed on r²SCAN's forces the forms that might be lowest, and the forms and saddles of the lowest routes, aiming at 0.03 eV/Å, on 4 k-points and with a Gaussian smearing of 0.25 eV. Those runs had no spin. Hops in which atoms pass from site to site in a ring round the cell were left out. Each relaxed hop was traced from end to end, in steps that move no atom by more than about 0.7 Å, so a short one may have no points but its ends and its top. No frequencies were calculated. Each energy is a single point on 17 k-points, with a search for lower electronic states, extrapolated from a smearing of 0.15 eV. There the program solves a few k-points and interpolates to the rest, and the search's trials take a coarser mesh. The other methods are such single points on r²SCAN's deciding structures, on 17 k-points, scaled to their own volume of Al: PBEsol (480 eV, lengths × 1.0048) and RPBE (480 eV, lengths × 1.0177). Lengths, charges and moments are r²SCAN's. A route is a chain of hops that carries H on without end, at least partly along the named direction, and its migration barrier is its highest point over that defect's lowest form. Each activation energy counts from the lowest state in its own cell, so where the boundary binds the mover it can have a higher one than the crystal and still carry more. An activation energy adds the cost of forming that defect from the lowest state of H in the same cell, with the host's atoms taken from or given to the perfect crystal. H was made to travel only as an interstitial.", "known_errors": "In random cases without a gap, a second search, twice as hard and on another potential, changed the easiest direction's value by 0.03 eV on average (2% of the mean value), and by over 0.1 eV in 4 of 32, and the other direction's by 0.02 eV on average (1% of the mean value), and by over 0.1 eV in 3 of 32. In tests, mostly of metals' grain boundaries, a new search in a cell of about twice the area changed the easiest direction's value by 0.15 eV on average (8% of the mean value), and by over 0.1 eV in 7 of 12, and the other direction's by 0.13 eV on average (6% of the mean value), and by over 0.1 eV in 3 of 11. One ordered boundary or interface at 0 K isn't a real one, which is more disordered and has many routes.", "lab_check": "This sort missed its lab check, of activation energies in metals. Differences between guests in one metal were off by 0.41 eV, or 148% of their measured size. Differences between metals' self-diffusion were off by 0.50 eV, or 54% of their measured size. Most guests' measurements are of the triple product, which includes segregation, and were compared with the route's top over the guest in the perfect crystal. The median of three of our higher-energy boundaries stood for a polycrystal. Each was taken in its easiest direction, though a real polycrystal needs the harder ones too.", "clean_boundary": {"method": "r²SCAN", "crystal": "fcc", "sigma": 7, "disorientation_deg": 38.21, "energy_J_m2": 0.642, "excess_volume_A": 0.44, "work_of_separation_J_m2": 1.57, "roomiest_hole_radius_A": 2.24, "roomiest_hole_radius_in_the_bulk_A": 2.0, "repeat_in_coincidence_cells": 1, "found_by": "A search of 1,942 trials on interatomic potentials, ranked by the learned PET-MAD, varied the grains' slide, the boundary's number of atoms and its repeat, at the crystal's composition. r²SCAN relaxed the lowest candidates, and this is the lowest of those that ended soundly, or the simplest that ties with it."}, "in_the_perfect_crystal": [{"defect": "H on a site", "searched": {"PET-MAD": {"starts": 5, "forms": 1}, "r²SCAN": {"forms": 1}}, "forms": [{"form": "A", "H": {"neighbours_A": {"Al": [1.84, 1.84, 1.84]}, "next_atom_beyond_those_A": 3.19, "Voronoi_volume_A3": 13.8, "from_the_nearest_Al_site_A": 1.54}, "over_the_lowest_form_eV": {"r²SCAN": 0.0}}], "lowest_form_over_the_lowest_state_of_H_here_eV": {"r²SCAN": 0.32, "PBEsol": 0.42, "RPBE": 0.3}}, {"defect": "H as an interstitial", "searched": {"PET-MAD": {"starts": 23, "forms": 2, "paths": 7}, "r²SCAN": {"forms": 2, "paths": 2, "further_tops_looked_at": 1}}, "forms": [{"form": "A", "H": {"neighbours_A": {"Al": [1.84, 1.85, 1.85, 1.85]}, "next_atom_beyond_those_A": 3.3, "Voronoi_volume_A3": 9.8}, "over_the_lowest_form_eV": {"r²SCAN": 0.0}}], "lowest_form_over_the_lowest_state_of_H_here_eV": {"r²SCAN": 0.0, "PBEsol": 0.0, "RPBE": 0.0}, "main_hops": [{"hop": 1, "between_forms": ["A", "A"], "atoms_that_move_A": [["H", 1.99]], "H_at_the_top": {"neighbours_A": {"Al": [1.78, 1.78, 1.78]}, "next_atom_beyond_those_A": 2.59, "Voronoi_volume_A3": 9.3}, "top_over_its_two_ends_eV": {"r²SCAN": [0.21, 0.21]}, "top_over_the_lowest_form_eV": {"r²SCAN": 0.21}}], "lowest_route_in_any_direction": {"hops_in_a_repeat": 2, "repeat_A": 2.83, "highest_hop": 1, "migration_barrier_eV": {"r²SCAN": 0.21, "PBEsol": 0.17, "RPBE": 0.18}}}], "at_the_boundary": [{"defect": "H on a site", "searched": {"PET-MAD": {"starts": 32, "forms": 16}, "r²SCAN": {"forms": 3}}, "forms": [{"form": "A", "H": {"height_A": 0.01, "neighbours_A": {"Al": [1.74, 1.74]}, "next_atom_beyond_those_A": 2.75, "Voronoi_volume_A3": 15.0, "from_the_nearest_Al_site_A": 1.22}, "over_the_lowest_form_eV": {"r²SCAN": 0.0}}], "lowest_form_over_the_lowest_state_of_H_here_eV": {"r²SCAN": 0.29, "PBEsol": 0.33, "RPBE": 0.27}}, {"defect": "H as an interstitial", "searched": {"PET-MAD": {"starts": 120, "forms": 48, "paths": 516}, "r²SCAN": {"forms": 8, "paths": 6, "further_tops_looked_at": 41}}, "forms": [{"form": "A", "H": {"height_A": 0.18, "neighbours_A": {"Al": [1.8, 1.86, 1.89]}, "next_atom_beyond_those_A": 2.95, "Voronoi_volume_A3": 13.1}, "over_the_lowest_form_eV": {"r²SCAN": 0.0}}, {"form": "B", "H": {"height_A": 1.63, "neighbours_A": {"Al": [1.82, 1.83, 1.85]}, "next_atom_beyond_those_A": 2.73, "Voronoi_volume_A3": 11.7}, "over_the_lowest_form_eV": {"r²SCAN": 0.11}}, {"form": "C", "H": {"height_A": 0.27, "neighbours_A": {"Al": [1.78, 1.8, 1.81]}, "next_atom_beyond_those_A": 2.79, "Voronoi_volume_A3": 12.0}, "over_the_lowest_form_eV": {"r²SCAN": 0.17}}, {"form": "D", "H": {"height_A": 0.1, "neighbours_A": {"Al": [1.8, 1.85, 1.92]}, "next_atom_beyond_those_A": 2.42, "Voronoi_volume_A3": 11.4}, "over_the_lowest_form_eV": {"r²SCAN": 0.2}}, {"form": "E", "H": {"height_A": 0.72, "neighbours_A": {"Al": [1.8, 1.81, 1.82]}, "next_atom_beyond_those_A": 2.84, "Voronoi_volume_A3": 11.8}, "over_the_lowest_form_eV": {"r²SCAN": 0.22}}], "lowest_form_over_the_lowest_state_of_H_here_eV": {"r²SCAN": 0.0, "PBEsol": 0.0, "RPBE": 0.0}, "main_hops": [{"hop": 1, "between_forms": ["E", "D"], "atoms_that_move_A": [["H", 1.49]], "H_at_the_top": {"height_A": 0.32, "neighbours_A": {"Al": [1.92, 1.99, 1.99, 2.22, 2.31]}, "next_atom_beyond_those_A": 3.17, "Voronoi_volume_A3": 11.1}, "top_over_its_two_ends_eV": {"r²SCAN": [0.05, 0.06]}, "top_over_the_lowest_form_eV": {"r²SCAN": 0.26}}, {"hop": 2, "between_forms": ["D", "B"], "atoms_that_move_A": [["H", 1.97]], "H_at_the_top": {"height_A": 0.63, "neighbours_A": {"Al": [1.91, 1.93, 2.05, 2.32]}, "next_atom_beyond_those_A": 2.72, "Voronoi_volume_A3": 11.3}, "top_over_its_two_ends_eV": {"r²SCAN": [0.11, 0.21]}, "top_over_the_lowest_form_eV": {"r²SCAN": 0.32}}, {"hop": 3, "between_forms": ["B", "C"], "atoms_that_move_A": [["H", 2.24]], "H_at_the_top": {"height_A": 0.66, "neighbours_A": {"Al": [1.79, 1.81]}, "next_atom_beyond_those_A": 2.34, "Voronoi_volume_A3": 11.3}, "top_over_its_two_ends_eV": {"r²SCAN": [0.23, 0.16]}, "top_over_the_lowest_form_eV": {"r²SCAN": 0.34}}, {"hop": 4, "between_forms": ["C", "E"], "atoms_that_move_A": [["H", 2.15]], "H_at_the_top": {"height_A": 0.68, "neighbours_A": {"Al": [1.81, 1.83, 2.09]}, "next_atom_beyond_those_A": 2.46, "Voronoi_volume_A3": 11.7}, "top_over_its_two_ends_eV": {"r²SCAN": [0.18, 0.14]}, "top_over_the_lowest_form_eV": {"r²SCAN": 0.36}}], "lowest_route_along_[-111]": {"hops_in_a_repeat": 4, "repeat_A": {"[-111]": 2.31, "[1-45]": 4.31}, "highest_hop": 4, "migration_barrier_eV": {"r²SCAN": 0.36, "PBEsol": 0.27, "RPBE": 0.3}}, "lowest_route_along_[1-45]": {"hops_in_a_repeat": 4, "repeat_A": {"[-111]": 2.31, "[1-45]": 4.31}, "highest_hop": 4, "migration_barrier_eV": {"r²SCAN": 0.36, "PBEsol": 0.27, "RPBE": 0.3}}}], "result": {"in the perfect crystal": {"carried_in_r²SCAN_by": "H as an interstitial", "activation_energy_eV": {"r²SCAN": 0.21, "PBEsol": 0.17, "RPBE": 0.18}}, "along [-111]": {"carried_in_r²SCAN_by": "H as an interstitial", "activation_energy_eV": {"r²SCAN": 0.36, "PBEsol": 0.27, "RPBE": 0.3}}, "along [1-45]": {"carried_in_r²SCAN_by": "H as an interstitial", "activation_energy_eV": {"r²SCAN": 0.36, "PBEsol": 0.27, "RPBE": 0.3}}, "segregation_energy_eV_negative_if_bound": {"r²SCAN": -0.45, "PBEsol": -0.31, "RPBE": -0.34}, "easiest_top_over_the_lowest_state_in_the_perfect_crystal_eV": {"r²SCAN": -0.09, "PBEsol": -0.04, "RPBE": -0.04}, "easiest_direction_less_the_perfect_crystal_eV": {"r²SCAN": 0.14, "PBEsol": 0.1, "RPBE": 0.13}, "agreement": "The methods agree on the sign. In r²SCAN, PBEsol and RPBE the activation energy is higher along the boundary. They span 0.04 eV, or 29% of the largest.", "with_the_segregation_energy_counted": {"about": "That difference plus the segregation energy is the change in the activation energy of the flux of H, while it's dilute and in equilibrium with the perfect crystal. A strongly bound one soon fills its sites, and then gains less.", "easiest_direction_less_the_perfect_crystal_eV": {"r²SCAN": -0.31, "PBEsol": -0.21, "RPBE": -0.21}, "agreement": "The methods agree on the sign. In r²SCAN, PBEsol and RPBE that flux has a lower activation energy along the boundary. They span 0.10 eV, or 32% of the largest."}, "log10_rates": {"about": "The common logarithm of (kT/h) exp(−E/kT), per second, with that activation energy as E. The prefactor is assumed, and entropies and correlation are left out, so it may be off by a few powers of ten.", "at_100_C": {"easiest direction": {"r²SCAN": 8.0, "PBEsol": 9.2, "RPBE": 8.8, "spread": 1.2}, "perfect crystal": {"r²SCAN": 10.1, "PBEsol": 10.6, "RPBE": 10.5, "spread": 0.5}}, "at_400_C": {"easiest direction": {"r²SCAN": 10.5, "PBEsol": 11.1, "RPBE": 10.9, "spread": 0.6}, "perfect crystal": {"r²SCAN": 11.6, "PBEsol": 11.9, "RPBE": 11.8, "spread": 0.3}}}}, "structures": {"of": "H as an interstitial, at the boundary, relaxed in r²SCAN", "cell_A": [[9.2253, -4.3147, 0.0], [9.2253, 8.6294, 0.0], [0.0, 0.0, 28.6391]], "boundary_at_z_A": 14.32, "symbols": "Al Al Al Al Al Al Al Al Al Al Al Al Al Al Al Al Al Al Al Al Al Al Al Al Al Al Al Al Al Al Al Al Al Al Al Al Al Al Al Al Al Al Al Al Al Al Al Al Al Al Al Al Al Al Al Al Al Al Al Al Al Al Al Al Al Al Al Al Al Al Al Al Al Al Al Al Al Al Al Al Al Al Al Al Al Al Al Al Al Al Al Al Al Al Al Al Al Al Al Al Al Al Al Al Al Al Al Al Al Al Al Al Al Al Al Al Al Al Al Al Al Al Al Al Al Al Al Al Al Al Al Al Al Al Al Al Al Al Al Al Al Al Al Al Al Al Al Al Al Al Al Al Al Al Al Al Al Al Al Al Al Al Al Al Al Al Al Al Al Al Al Al Al Al Al Al Al Al Al Al Al Al Al Al Al Al Al Al Al Al Al Al Al Al Al Al Al Al Al Al Al Al Al Al Al Al Al Al H", "lowest_form_A": [[0.85, 4.32, 0.5], [0.96, 1.6, 0.66], [-1.57, 3.04, 1.02], [3.22, 4.66, 1.96], [1.38, 3.29, 26.8], [1.42, 6.31, 27.45], [3.55, 4.68, 27.94], [7.77, 4.32, 0.5], [7.88, 1.6, 0.66], [5.35, 3.04, 1.02], [10.14, 4.66, 1.96], [8.3, 3.29, 26.8], [8.34, 6.31, 27.45], [10.47, 4.68, 27.94], [5.47, 8.63, 0.5], [5.58, 5.92, 0.66], [3.04, 7.36, 1.02], [7.83, 8.97, 1.96], [6.0, 7.6, 26.8], [6.04, 10.63, 27.45], [8.16, 8.99, 27.94], [12.38, 8.63, 0.5], [12.5, 5.92, 0.66], [9.96, 7.36, 1.02], [14.75, 8.97, 1.96], [12.91, 7.6, 26.8], [12.96, 10.63, 27.45], [15.08, 8.99, 27.94], [0.9, 6.22, 2.42], [0.89, 3.35, 2.99], [-1.38, 4.9, 3.42], [3.22, 6.49, 4.0], [3.22, 3.71, 4.57], [0.91, 5.24, 5.08], [0.91, 2.46, 5.62], [-1.38, 4.02, 6.14], [3.22, 5.56, 6.68], [0.92, 7.1, 7.22], [0.92, 4.32, 7.76], [0.92, 1.54, 8.29], [-1.38, 3.08, 8.83], [3.22, 4.62, 9.37], [0.92, 6.2, 9.88], [0.94, 3.39, 10.45], [-1.4, 4.91, 10.94], [3.22, 6.48, 11.49], [3.2, 3.74, 12.21], [0.93, 5.34, 12.48], [0.88, 2.3, 13.12], [-1.25, 3.92, 13.62], [1.42, 4.3, 14.82], [1.33, 7.02, 14.97], [3.74, 5.53, 15.65], [-0.93, 3.95, 16.28], [1.39, 2.4, 16.75], [1.39, 5.26, 17.34], [3.68, 3.69, 17.81], [-0.92, 2.13, 18.33], [-0.93, 4.9, 18.91], [1.38, 3.37, 19.42], [1.38, 6.16, 19.96], [3.69, 4.61, 20.5], [-0.92, 3.06, 21.02], [1.38, 1.52, 21.56], [1.38, 4.3, 22.1], [1.38, 7.08, 22.63], [3.68, 5.54, 23.17], [-0.92, 4.0, 23.72], [1.38, 2.42, 24.21], [1.36, 5.24, 24.79], [3.71, 3.71, 25.28], [-0.92, 2.14, 25.83], [-0.91, 4.86, 26.58], [7.82, 6.22, 2.42], [7.81, 3.35, 2.99], [5.54, 4.9, 3.42], [10.14, 6.49, 4.0], [10.13, 3.71, 4.57], [7.83, 5.24, 5.08], [7.83, 2.46, 5.62], [5.53, 4.02, 6.14], [10.13, 5.56, 6.69], [7.84, 7.1, 7.22], [7.83, 4.32, 7.76], [7.84, 1.54, 8.29], [5.54, 3.09, 8.83], [10.14, 4.62, 9.38], [7.84, 6.2, 9.87], [7.86, 3.39, 10.45], [5.51, 4.91, 10.94], [10.15, 6.48, 11.5], [10.12, 3.77, 12.24], [7.84, 5.34, 12.47], [7.79, 2.3, 13.12], [5.66, 3.96, 13.62], [8.32, 4.3, 14.82], [8.23, 7.02, 14.97], [10.77, 5.58, 15.34], [5.99, 3.94, 16.31], [8.32, 2.4, 16.75], [8.33, 5.27, 17.31], [10.6, 3.71, 17.75], [6.0, 2.13, 18.34], [6.0, 4.91, 18.92], [8.31, 3.38, 19.41], [8.31, 6.16, 19.95], [10.6, 4.61, 20.48], [6.0, 3.06, 21.03], [8.3, 1.52, 21.56], [8.31, 4.3, 22.1], [8.31, 7.08, 22.63], [10.6, 5.54, 23.16], [6.0, 4.0, 23.72], [8.3, 2.42, 24.21], [8.28, 5.24, 24.78], [10.63, 3.71, 25.28], [6.0, 2.15, 25.83], [6.01, 4.86, 26.58], [5.51, 10.53, 2.42], [5.5, 7.66, 2.98], [3.23, 9.22, 3.42], [7.83, 10.8, 4.0], [7.83, 8.03, 4.57], [5.52, 9.56, 5.07], [5.52, 6.77, 5.62], [3.22, 8.33, 6.14], [7.83, 9.87, 6.68], [5.53, 11.41, 7.22], [5.53, 8.64, 7.74], [5.53, 5.85, 8.28], [3.23, 7.4, 8.82], [7.84, 8.94, 9.36], [5.54, 10.52, 9.87], [5.55, 7.73, 10.39], [3.21, 9.23, 10.94], [7.85, 10.8, 11.49], [7.86, 8.1, 12.2], [5.55, 9.65, 12.46], [5.54, 6.74, 12.99], [3.35, 8.29, 13.6], [6.04, 8.61, 14.82], [5.93, 11.32, 14.96], [8.47, 9.89, 15.34], [3.68, 8.27, 16.27], [6.01, 6.72, 16.78], [6.01, 9.59, 17.31], [8.29, 8.03, 17.75], [3.69, 6.46, 18.37], [3.69, 9.22, 18.9], [6.0, 7.7, 19.42], [6.0, 10.48, 19.95], [8.3, 8.92, 20.48], [3.7, 7.39, 21.04], [6.0, 5.84, 21.56], [6.0, 8.62, 22.1], [6.0, 11.39, 22.63], [8.29, 9.85, 23.17], [3.7, 8.32, 23.72], [6.0, 6.74, 24.21], [5.98, 9.55, 24.79], [8.33, 8.02, 25.28], [3.69, 6.46, 25.83], [3.7, 9.17, 26.58], [12.43, 10.53, 2.42], [12.42, 7.66, 2.99], [10.15, 9.22, 3.42], [14.75, 10.8, 4.0], [14.75, 8.03, 4.57], [12.44, 9.56, 5.08], [12.44, 6.77, 5.62], [10.15, 8.33, 6.14], [14.75, 9.87, 6.69], [12.45, 11.41, 7.22], [12.45, 8.64, 7.76], [12.45, 5.86, 8.29], [10.16, 7.4, 8.83], [14.75, 8.94, 9.38], [12.46, 10.51, 9.87], [12.47, 7.7, 10.45], [10.14, 9.23, 10.94], [14.76, 10.79, 11.49], [14.75, 8.08, 12.24], [12.46, 9.64, 12.47], [12.43, 6.64, 13.12], [10.28, 8.24, 13.62], [12.97, 8.63, 14.82], [12.86, 11.34, 14.97], [15.4, 9.88, 15.35], [10.6, 8.28, 16.28], [12.92, 6.71, 16.74], [12.94, 9.59, 17.31], [15.2, 8.03, 17.75], [10.62, 6.45, 18.32], [10.61, 9.22, 18.9], [12.92, 7.69, 19.41], [12.92, 10.47, 19.97], [15.22, 8.92, 20.48], [10.62, 7.38, 21.02], [12.92, 5.84, 21.55], [12.92, 8.61, 22.1], [12.92, 11.39, 22.63], [15.21, 9.85, 23.17], [10.62, 8.32, 23.72], [12.92, 6.74, 24.21], [12.9, 9.55, 24.79], [15.24, 8.03, 25.28], [10.61, 6.46, 25.83], [10.62, 9.17, 26.58], [4.82, 5.56, 14.14]], "top_of_the_easiest_route_A": [[0.85, 4.32, 0.5], [0.96, 1.6, 0.66], [-1.57, 3.04, 1.02], [3.22, 4.66, 1.96], [1.38, 3.29, 26.8], [1.42, 6.31, 27.45], [3.55, 4.68, 27.94], [7.77, 4.32, 0.5], [7.88, 1.6, 0.66], [5.35, 3.04, 1.02], [10.14, 4.66, 1.96], [8.3, 3.29, 26.8], [8.34, 6.31, 27.45], [10.47, 4.68, 27.94], [5.47, 8.63, 0.5], [5.58, 5.92, 0.66], [3.04, 7.36, 1.02], [7.83, 8.97, 1.96], [6.0, 7.6, 26.8], [6.04, 10.63, 27.45], [8.16, 8.99, 27.94], [12.38, 8.63, 0.5], [12.5, 5.92, 0.66], [9.96, 7.36, 1.02], [14.75, 8.97, 1.96], [12.91, 7.6, 26.8], [12.96, 10.63, 27.45], [15.08, 8.99, 27.94], [0.9, 6.21, 2.42], [0.88, 3.34, 2.98], [-1.39, 4.9, 3.42], [3.2, 6.48, 4.0], [3.2, 3.7, 4.57], [0.89, 5.23, 5.07], [0.89, 2.44, 5.62], [-1.41, 4.0, 6.14], [3.19, 5.54, 6.69], [0.89, 7.08, 7.22], [0.89, 4.3, 7.75], [0.88, 1.5, 8.28], [-1.42, 3.05, 8.82], [3.18, 4.59, 9.38], [0.88, 6.17, 9.86], [0.9, 3.31, 10.39], [-1.46, 4.88, 10.92], [3.18, 6.45, 11.51], [3.19, 3.73, 12.23], [0.87, 5.16, 12.35], [0.87, 2.3, 13.13], [-1.27, 3.92, 13.62], [1.44, 4.34, 14.81], [1.45, 7.12, 15.24], [3.87, 5.59, 15.36], [-0.92, 3.98, 16.28], [1.39, 2.43, 16.74], [1.41, 5.27, 17.34], [3.69, 3.73, 17.75], [-0.91, 2.15, 18.33], [-0.92, 4.92, 18.91], [1.4, 3.38, 19.42], [1.4, 6.17, 19.97], [3.69, 4.62, 20.48], [-0.91, 3.08, 21.02], [1.39, 1.54, 21.56], [1.39, 4.31, 22.1], [1.39, 7.09, 22.64], [3.68, 5.54, 23.17], [-0.91, 4.01, 23.72], [1.39, 2.43, 24.21], [1.37, 5.24, 24.79], [3.71, 3.72, 25.28], [-0.92, 2.15, 25.83], [-0.91, 4.86, 26.58], [7.82, 6.21, 2.42], [7.8, 3.34, 2.98], [5.53, 4.89, 3.42], [10.12, 6.48, 4.0], [10.12, 3.7, 4.57], [7.81, 5.23, 5.08], [7.81, 2.44, 5.62], [5.51, 4.0, 6.15], [10.11, 5.54, 6.69], [7.81, 7.07, 7.23], [7.81, 4.3, 7.76], [7.8, 1.52, 8.28], [5.51, 3.06, 8.83], [10.11, 4.59, 9.38], [7.8, 6.17, 9.89], [7.82, 3.36, 10.45], [5.48, 4.89, 10.94], [10.11, 6.43, 11.51], [10.1, 3.7, 12.28], [7.81, 5.29, 12.48], [7.69, 2.28, 13.08], [5.62, 3.93, 13.62], [8.38, 4.26, 14.8], [8.24, 6.98, 14.97], [10.79, 5.62, 15.34], [6.01, 3.98, 16.28], [8.32, 2.42, 16.77], [8.34, 5.28, 17.3], [10.62, 3.74, 17.84], [6.01, 2.15, 18.33], [6.01, 4.92, 18.9], [8.31, 3.39, 19.42], [8.32, 6.18, 19.95], [10.61, 4.62, 20.5], [6.01, 3.08, 21.02], [8.31, 1.54, 21.56], [8.31, 4.31, 22.1], [8.31, 7.09, 22.63], [10.6, 5.55, 23.17], [6.01, 4.01, 23.72], [8.31, 2.43, 24.21], [8.29, 5.24, 24.79], [10.63, 3.72, 25.28], [6.0, 2.15, 25.83], [6.01, 4.86, 26.58], [5.51, 10.53, 2.42], [5.49, 7.65, 2.99], [3.22, 9.21, 3.42], [7.82, 10.79, 4.0], [7.81, 8.01, 4.57], [5.5, 9.54, 5.08], [5.5, 6.76, 5.63], [3.2, 8.31, 6.15], [7.8, 9.85, 6.69], [5.5, 11.39, 7.22], [5.5, 8.61, 7.77], [5.5, 5.83, 8.3], [3.2, 7.38, 8.84], [7.8, 8.91, 9.38], [5.5, 10.48, 9.88], [5.51, 7.68, 10.46], [3.17, 9.21, 10.95], [7.82, 10.76, 11.5], [7.79, 8.05, 12.25], [5.51, 9.63, 12.47], [5.47, 6.61, 13.12], [3.36, 8.26, 13.64], [6.06, 8.61, 14.82], [5.94, 11.33, 14.99], [8.48, 9.9, 15.35], [3.73, 8.33, 16.31], [6.01, 6.73, 16.76], [6.04, 9.61, 17.31], [8.3, 8.04, 17.75], [3.71, 6.46, 18.34], [3.71, 9.24, 18.92], [6.01, 7.71, 19.41], [6.01, 10.5, 19.95], [8.31, 8.93, 20.48], [3.71, 7.39, 21.03], [6.0, 5.85, 21.56], [6.01, 8.63, 22.1], [6.01, 11.4, 22.63], [8.3, 9.86, 23.17], [3.7, 8.32, 23.72], [6.0, 6.74, 24.21], [5.98, 9.55, 24.79], [8.33, 8.03, 25.28], [3.69, 6.46, 25.83], [3.7, 9.17, 26.58], [12.43, 10.52, 2.42], [12.41, 7.65, 2.98], [10.14, 9.21, 3.42], [14.74, 10.79, 4.0], [14.73, 8.01, 4.57], [12.42, 9.54, 5.08], [12.42, 6.75, 5.62], [10.12, 8.31, 6.14], [14.72, 9.85, 6.68], [12.42, 11.39, 7.22], [12.42, 8.61, 7.76], [12.42, 5.83, 8.29], [10.12, 7.37, 8.84], [14.71, 8.9, 9.36], [12.42, 10.47, 9.87], [12.44, 7.68, 10.45], [10.09, 9.19, 10.95], [14.71, 10.77, 11.48], [14.72, 8.06, 12.25], [12.42, 9.61, 12.47], [12.39, 6.62, 13.11], [10.25, 8.23, 13.63], [12.97, 8.62, 14.82], [12.84, 11.33, 14.98], [15.39, 9.9, 15.37], [10.61, 8.3, 16.28], [12.93, 6.74, 16.76], [12.94, 9.61, 17.31], [15.22, 8.05, 17.75], [10.62, 6.47, 18.33], [10.62, 9.24, 18.9], [12.93, 7.71, 19.41], [12.93, 10.49, 19.95], [15.22, 8.93, 20.48], [10.62, 7.4, 21.02], [12.92, 5.85, 21.56], [12.92, 8.63, 22.1], [12.92, 11.4, 22.63], [15.22, 9.86, 23.17], [10.62, 8.32, 23.72], [12.92, 6.75, 24.21], [12.9, 9.55, 24.78], [15.25, 8.03, 25.28], [10.61, 6.46, 25.84], [10.62, 9.17, 26.58], [0.88, 6.43, 13.64]]}, "run_times": ["search for forms and paths on the learned potential PET-MAD, 20 runs (108 to 209 atoms): 2 to 1,705 s each on 8 vCPUs (AMD EPYC, AMD EPYC 9755).", "search for forms and paths on the learned potential PET-MAD (209 atoms): 9,648 s on 16 vCPUs (AMD EPYC 9755).", "force constants on the learned potential PET-MAD, from which DFT's optimiser starts, 10 runs (208 to 209 atoms): 78 to 375 s each on 8 vCPUs (AMD EPYC 9755).", "r²SCAN relaxations of forms, paths and saddles in the DFT code, 18 runs (208 to 209 atoms): 8 to 93 s each on one H100.", "r²SCAN single point, with a search for lower electronic states, in the DFT code, 10 runs (208 to 209 atoms): 25 to 30 s each on one H100.", "PBEsol stresses of the perfect crystal, for its lattice, in the DFT code (1 atoms): 4 s on 16 vCPUs (AMD EPYC).", "PBEsol single point, with a search for lower electronic states, in the DFT code, 5 runs (208 to 209 atoms): 19 to 20 s each on one H100.", "RPBE stresses of the perfect crystal, for its lattice, in the DFT code (1 atoms): 4 s on 16 vCPUs (AMD EPYC).", "RPBE single point, with a search for lower electronic states, in the DFT code, 5 runs (208 to 209 atoms): 19 to 24 s each on one H100.", "r²SCAN single point, with a search for lower electronic states, in the DFT code (208 atoms): 23 s on one H200.", "r²SCAN relaxations of forms, paths and saddles in the DFT code, 4 runs (108 to 109 atoms): 53 to 282 s each on 8 vCPUs (AMD EPYC).", "r²SCAN single point, with a search for lower electronic states, in the DFT code (108 atoms): 115 s on 16 vCPUs (AMD EPYC).", "PBEsol single point, with a search for lower electronic states, in the DFT code (108 atoms): 13 s on one H200.", "RPBE single point, with a search for lower electronic states, in the DFT code (108 atoms): 16 s on one H200.", "r²SCAN single point, with a search for lower electronic states, in the DFT code, 3 runs (108 to 109 atoms): 123 to 138 s each on 8 vCPUs (AMD EPYC).", "PBEsol single point, with a search for lower electronic states, in the DFT code, 3 runs (108 to 109 atoms): 55 to 62 s each on 8 vCPUs (AMD EPYC).", "RPBE single point, with a search for lower electronic states, in the DFT code, 3 runs (108 to 109 atoms): 65 to 79 s each on 8 vCPUs (AMD EPYC)."]}